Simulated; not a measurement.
{"formula": "Cu3PS4", "space_group": "Pmn2_1", "property": "point defect", "of": {"defect": "As on S's site", "site": ["S", "4b", 0.2372, 0.668, 0.6183]}, "method": {"name": "HSE06 supercell at one k-point, with the atoms held where r²SCAN left them after a search in PBEsol, and corrected for its size", "program": "VASP 6.6.1, with our DFT code for the band gap and the permittivities, and pydefect 0.10.1 for the correction", "known_error": "Only two deep acceptors' levels were checked, which were 0.06 and 0.13 eV deeper than measured."}, "notes": ["Only the nearest neighbours are listed, so longer bonds may be left out.", "The remaining notes are on the crystal's structure and ground state.", "r²SCAN puts Cu's and Ag's filled d levels too high, so such a compound's gap is typically 0.6 to 1.1 eV too narrow, and can close."], "caution": "Some of these results are doubtful; see the notes after them.", "structure": {"cell": {"a": 7.22, "b": 6.291, "c": 6.038}, "sites": [["Cu", "2a", 0, 0.1514, 0], ["Cu", "4b", 0.2471, 0.3248, 0.4924], ["P", "2a", 0, 0.8256, 0.5027], ["S", "2a", 0, 0.1355, 0.6231], ["S", "2a", 0, 0.8213, 0.158], ["S", "4b", 0.2372, 0.668, 0.6183]], "relaxed_in": "r²SCAN", "starting_structure": "a measured one from the Crystallography Open Database"}, "values": {"host_band_gap_eV": 2.24, "stable_charges": [0, -1], "transition_levels": [{"charges": "0/-1", "above_valence_band_eV": null, "below_conduction_band_eV": null}]}, "ground_state": {"method": "r²SCAN", "program": "our DFT code", "energy_above_hull_meV_per_atom": 0, "magnetic_order": "none"}, "notes_on_the_results": {"notes": ["Charges from +3 to −1 were calculated, in a supercell of 64 atoms whose images lie 11.3 Å apart. There, at one mean-value k-point, away from Γ, VASP relaxed 14 defect structures with PBEsol, and then, with r²SCAN, the best at each charge that the defect held. A relaxation stops, often at its first step in the second functional, once it is predicted to gain under 4 meV more in the first or 8 meV in the second, and that gain is counted. One that runs out of steps may have up to 50 meV left. The size correction (after Kumagai and Oba) uses a static permittivity of 9.6 to 10.2 by axis. Of three sites it is on the one that is lowest at a charge of −1, by 0.19 and 0.23 eV in PBEsol. Its other charges were started only there, and on another site its levels may differ.", "VASP then ran HSE06 on three of the defect's structures and on the perfect cell, with the atoms held. Those are the states that were stable in r²SCAN or might become so, and the hybrid hasn't tested any other charge. The valence-band top is the perfect cell's highest level, moved by r²SCAN's step from its k-point to the true top, and the gap of 2.2 eV is HSE06's by our DFT code.", "A carrier that is widely spread in r²SCAN isn't shown to be localised in the hybrid. In so small a cell its exchange with itself and the size correction then make its level too deep, so that isn't settled. In our tests such acceptors came out 0.15 to 0.35 eV deeper than measured.", "As the Fermi level rises through the gap, the defect's charge goes from 0 to −1. (0/−1) isn't settled, and came out 0.75 eV above the valence-band top and 1.49 eV below the conduction-band bottom. No positive state was found to be stable in the gap (though the crossing (+1/0) lies only 0.04 eV inside the valence band).", "Counting from the valence-band top, the study from r²SCAN's energies, in the same gap, has (0/−1) at 0.33 eV.", "At a charge of −1, it has 1 P at 2.21 Å and 3 Cu at 2.31 to 2.34 Å, where S had 1 P at 2.10 Å and 3 Cu at 2.26 to 2.32 Å. At a charge of 0, with one unpaired electron and 58% of the atoms' spin on one As and two Cu, it has 1 P at 2.25 Å and 3 Cu at 2.29 to 2.40 Å, where S had 1 P at 2.10 Å and 3 Cu at 2.26 to 2.32 Å."]}, "run_times": {"this_property": ["Our DFT code, r²SCAN single point (16 atoms, 36 k-points): 8 s on 4 vCPUs (AMD EPYC).", "Our DFT code, HSE06 single point with band energies (16 atoms, 54 k-points, bands at 3 k-points): 85 s on 16 vCPUs (AMD EPYC).", "Our DFT code, r²SCAN single point with band energies (16 atoms, 64 k-points, bands at 4 k-points): 13 s on 4 vCPUs (AMD EPYC).", "Our DFT code, r²SCAN DFPT Γ-point phonons, permittivity and Born charges with their ground state (16 atoms, 96 k-points, further k-points of its own for the field's response): 80 s on 16 vCPUs (AMD EPYC).", "pydefect, finite-size charge corrections, 17 runs: 2 to 3 s each on 4 vCPUs, summing to 40 s.", "Its runs, timed or not, include those on the perfect crystal, and the semilocal search for the defect's structures."]}}